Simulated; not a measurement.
{"formula": "NH4Cl", "space_group": "P6_3mc", "property": "band gap", "method": {"name": "HSE06, without phonons or spin–orbit coupling, but for the values that name the coupling", "program": "dft", "known_error": "In our tests on crystals of molecules or rare-gas atoms, HSE06's gap was 2 to 4.6 eV narrower than our G₀W₀'s and 3.8 narrower than one measured band gap, though 0.3 above one edge of absorption."}, "structure": {"cell": {"a": 5.281, "c": 8.181}, "sites": [["N", "2b", "1/3", "2/3", 0], ["H", "2b", "1/3", "2/3", 0.1266], ["H", "6c", 0.4402, 0.5598, 0.9587], ["Cl", "2b", "1/3", "2/3", 0.3882]], "relaxed_in": "r²SCAN+rVV10", "starting_structure": "a calculated one from the Open Quantum Materials Database"}, "values": {"band_gap_eV": 6.44, "gap_type": "indirect", "valence_top_at": "M", "conduction_bottom_at": "Γ", "least_direct_gap_eV": 6.52, "least_direct_gap_at": "Γ", "band_gap_with_spin_orbit_eV": 6.42}, "ground_state": {"method": "r²SCAN+rVV10", "program": "dft", "energy_above_hull_meV_per_atom": 40, "band_gap_eV": 5.62, "magnetic_order": "none"}, "notes_on_the_results": {"notes": ["The gap with spin–orbit coupling is HSE06's, less the 0.02 eV that the coupling takes from the gap in r²SCAN on this structure.", "The remaining notes are on the crystal's structure and ground state.", "The crystal lies 40 meV per atom above another structure of this formula, one from the Materials Project in space group P-43m."]}, "run_times": {"this_property": ["HSE06 single point with band energies (12 atoms, 48 k-points, bands at 4 k-points): 10 s on 16 vCPUs (Intel Xeon).", "r²SCAN single point, 2 runs (12 atoms): 5 s (75 k-points) and 8 s (245 k-points) on 4 vCPUs (Intel Xeon).", "r²SCAN single point with band energies, 2 runs (12 atoms, 75 k-points): 6 s (bands at 12 k-points) and 10 s (bands at 49 k-points) on 4 vCPUs (Intel Xeon).", "r²SCAN+SOC single point with band energies (12 atoms, 75 k-points, with a search for the band edges over many further k-points): 10 s on 16 vCPUs (Intel Xeon).", "Together these used 7.3 vCPU-minutes.", "Of these, the runs added for a study of the band edges with spin–orbit coupling (methods run: r²SCAN, r²SCAN+SOC) used 4.6 vCPU-minutes.", "A calculation may also rest on runs that weren't added for it."]}}